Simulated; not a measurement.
{"material": "amorphous Sn₀.₈Al₀.₂O₁.₉ on 4H-SiC", "family": "amorphous insulators on GaN and silicon carbide", "design": {"channel": "4H-SiC", "host": "Sn", "guest": "Al", "share": 0.2, "nitrogen": 0}, "what": "one periodic stack of amorphous Sn₀.₈Al₀.₂O₁.₉ and 4H-SiC(0001), with two interfaces", "formula": "Al8Sn32C120H24O88Si120", "method": "Quenched from the melt with the learned potential PET-MAD, and partly relaxed in r²SCAN with the channel's inner planes held. The barriers use this stack's line-up, HSE06 edges for the channel, and dielectric-dependent PBE0 edges for the vibrating glass. The channel is two mirrored halves, whose backs are capped with hydrogen and face each other across a gap.", "check_against_measurements": {"summary": "Barriers for holes were compared with 18 photoemission values from three groups, mostly of simple oxides on GaN. A change of insulator within one group's values was 0.63 eV off, against 1.03 eV for predicting no change, but among the metal oxides alone it was hardly better than predicting no change. Barriers for electrons failed the same check (1.6 eV off, no better than no change), and oxynitrides, the interface's own dipole and the other properties are unchecked.", "properties": {"barrier for holes": {"bar": "missed, with an error in a change of 0.63 eV, where 0.5 was allowed and predicting no change gives 1.03", "least_change_taken_as_resolved": "0.65 eV"}}, "failed": {"barrier for electrons": "an error in a change of 1.63 eV, against a bar of 0.50 and 1.60 for predicting no change"}}, "known_limit": "Against 12 measured cases on GaN and SiC, ten of this method's conduction edges were within about 0.8 eV, as often high as low. MgO's was about 3 eV too low, and that of an oxide of Al and Ti 1.5 eV too high. So a change in the barrier for electrons between insulators was no better than predicting none.", "caveats": ["By our own rule, a cell is partly crystallised if its cations' strongest Bragg peak is over half a perfect crystal's. Glassy ones have 0.15 to 0.4 of it, and some lie between.", "The hybrid's gaps of these glasses can miss those of real films by about 2 eV either way. Silica's is 9.9 eV against a measured 8.9 (Afanas'ev and Stesmans, 2000), and MgO's barriers on GaN are 2.3 eV for holes and 0.1 for electrons, against a measured 1.2 and 2.8 (Supardan and colleagues, 2019)."], "quench_ps": 14.4, "partly_crystallised": false, "strongest_bragg_peak_of_the_cations": 0.301, "barriers_ev": {"electrons": -2.356, "holes": 2.673}, "r2scan_gap_at_one_k_point_ev": 0.595, "largest_force_left_ev_angstrom": 0.046, "structure_from_learned_potential": {"lattice_angstrom": [[9.228, 5.328, 0.0], [-9.228, 5.328, 0.0], [0.0, 0.0, 46.177]], "sites_fractional": [["Si", 0.9964, 0.5069, 0.5951], ["Si", 0.1634, 0.8355, 0.5934], ["Si", 0.9965, 0.0037, 0.5939], ["Si", 0.1653, 0.3389, 0.5928], ["Si", 0.3287, 0.6697, 0.5935], ["Si", 0.3293, 0.1695, 0.593], ["Si", 0.4994, 0.5089, 0.5952], ["Si", 0.6664, 0.8357, 0.5947], ["Si", 0.4999, 0.0046, 0.5933], ["Si", 0.667, 0.338, 0.5943], ["Si", 0.8284, 0.6694, 0.594], ["Si", 0.8294, 0.1683, 0.5949], ["C", 0.1634, 0.6696, 0.5796], ["C", 0.3321, 0.0033, 0.5798], ["C", 0.164, 0.1705, 0.5796], ["C", 0.3324, 0.5038, 0.5798], ["C", 0.4987, 0.8368, 0.5806], ["C", 0.4986, 0.3385, 0.5815], ["C", 0.6641, 0.6692, 0.5796], ["C", 0.8312, 0.0034, 0.5801], ["C", 0.6653, 0.1707, 0.58], ["C", 0.8305, 0.5037, 0.5798], ["C", 0.9967, 0.8362, 0.5804], ["C", 0.9971, 0.3374, 0.5811], ["Si", 0.1657, 0.6668, 0.5392], ["Si", 0.3332, 0.0003, 0.5391], ["Si", 0.1659, 0.1672, 0.539], ["Si", 0.3335, 0.5007, 0.5391], ["Si", 0.4999, 0.834, 0.5395], ["Si", 0.5001, 0.3348, 0.5398], ["Si", 0.6661, 0.6668, 0.5393], ["Si", 0.8328, 0.0005, 0.5395], ["Si", 0.6666, 0.1673, 0.5393], ["Si", 0.8329, 0.5007, 0.5393], ["Si", 0.999, 0.8335, 0.5394], ["Si", 0.9992, 0.3341, 0.5397], ["C", 0.1667, 0.5, 0.5254], ["C", 0.3333, 0.8333, 0.5254], ["C", 0.1667, 1.0, 0.5254], ["C", 0.3333, 0.3333, 0.5254], ["C", 0.5, 0.6667, 0.5254], ["C", 0.5, 0.1667, 0.5254], ["C", 0.6667, 0.5, 0.5254], ["C", 0.8333, 0.8333, 0.5254], ["C", 0.6667, 1.0, 0.5254], ["C", 0.8333, 0.3333, 0.5254], ["C", 0.0, 0.6667, 0.5254], ["C", 0.0, 0.1667, 0.5254], ["Si", 0.1667, 0.5, 0.4844], ["Si", 0.3333, 0.8333, 0.4844], ["Si", 0.1667, 1.0, 0.4844], ["Si", 0.3333, 0.3333, 0.4844], ["Si", 0.5, 0.6667, 0.4844], ["Si", 0.5, 0.1667, 0.4844], ["Si", 0.6667, 0.5, 0.4844], ["Si", 0.8333, 0.8333, 0.4844], ["Si", 0.6667, 1.0, 0.4844], ["Si", 0.8333, 0.3333, 0.4844], ["Si", 0.0, 0.6667, 0.4844], ["Si", 0.0, 0.1667, 0.4844], ["C", 0.1667, 0.6667, 0.4708], ["C", 0.3333, 0.0, 0.4708], ["C", 0.1667, 0.1667, 0.4708], ["C", 0.3333, 0.5, 0.4708], ["C", 0.5, 0.8333, 0.4708], ["C", 0.5, 0.3333, 0.4708], ["C", 0.6667, 0.6667, 0.4708], ["C", 0.8333, 0.0, 0.4708], ["C", 0.6667, 0.1667, 0.4708], ["C", 0.8333, 0.5, 0.4708], ["C", 0.0, 0.8333, 0.4708], ["C", 0.0, 0.3333, 0.4708], ["Si", 0.1667, 0.6667, 0.4299], ["Si", 0.3333, 0.0, 0.4299], ["Si", 0.1667, 0.1667, 0.4299], ["Si", 0.3333, 0.5, 0.4299], ["Si", 0.5, 0.8333, 0.4299], ["Si", 0.5, 0.3333, 0.4299], ["Si", 0.6667, 0.6667, 0.4299], ["Si", 0.8333, 0.0, 0.4299], ["Si", 0.6667, 0.1667, 0.4299], ["Si", 0.8333, 0.5, 0.4299], ["Si", 0.0, 0.8333, 0.4299], ["Si", 0.0, 0.3333, 0.4299], ["C", 1.0, 0.5, 0.4164], ["C", 0.1667, 0.8333, 0.4164], ["C", 0.0, 0.0, 0.4164], ["C", 0.1667, 0.3333, 0.4164], ["C", 0.3333, 0.6667, 0.4164], ["C", 0.3333, 0.1667, 0.4164], ["C", 0.5, 0.5, 0.4164], ["C", 0.6667, 0.8333, 0.4164], ["C", 0.5, 1.0, 0.4164], ["C", 0.6667, 0.3333, 0.4164], ["C", 0.8333, 0.6667, 0.4164], ["C", 0.8333, 0.1667, 0.4164], ["Si", 1.0, 0.5, 0.3754], ["Si", 0.1667, 0.8333, 0.3754], ["Si", 0.0, 0.0, 0.3754], ["Si", 0.1667, 0.3333, 0.3754], ["Si", 0.3333, 0.6667, 0.3754], ["Si", 0.3333, 0.1667, 0.3754], ["Si", 0.5, 0.5, 0.3754], ["Si", 0.6667, 0.8333, 0.3754], ["Si", 0.5, 1.0, 0.3754], ["Si", 0.6667, 0.3333, 0.3754], ["Si", 0.8333, 0.6667, 0.3754], ["Si", 0.8333, 0.1667, 0.3754], ["C", 0.1667, 0.6667, 0.3617], ["C", 0.3333, 0.0, 0.3617], ["C", 0.1667, 0.1667, 0.3617], ["C", 0.3333, 0.5, 0.3617], ["C", 0.5, 0.8333, 0.3617], ["C", 0.5, 0.3333, 0.3617], ["C", 0.6667, 0.6667, 0.3617], ["C", 0.8333, 0.0, 0.3617], ["C", 0.6667, 0.1667, 0.3617], ["C", 0.8333, 0.5, 0.3617], ["C", 0.0, 0.8333, 0.3617], ["C", 0.0, 0.3333, 0.3617], ["H", 0.1667, 0.6667, 0.3385], ["H", 0.3333, 0.0, 0.3385], ["H", 0.1667, 0.1667, 0.3385], ["H", 0.3333, 0.5, 0.3385], ["H", 0.5, 0.8333, 0.3385], ["H", 0.5, 0.3333, 0.3385], ["H", 0.6667, 0.6667, 0.3385], ["H", 0.8333, 0.0, 0.3385], ["H", 0.6667, 0.1667, 0.3385], ["H", 0.8333, 0.5, 0.3385], ["H", 0.0, 0.8333, 0.3385], ["H", 0.0, 0.3333, 0.3385], ["Si", 0.9966, 0.5017, 0.0011], ["Si", 0.1627, 0.8348, 0.0005], ["Si", 0.9976, 0.9989, 0.001], ["Si", 0.1681, 0.3356, 0.0017], ["Si", 0.332, 0.6633, 0.0014], ["Si", 0.3265, 0.1629, 0.9988], ["Si", 0.4963, 0.4963, 0.999], ["Si", 0.6658, 0.834, 0.9997], ["Si", 0.4932, 0.9928, 0.9983], ["Si", 0.6651, 0.3321, 0.9987], ["Si", 0.8299, 0.6661, 0.9988], ["Si", 0.8395, 0.172, 0.9981], ["C", 0.1649, 0.6684, 0.0137], ["C", 0.3302, 0.0001, 0.0135], ["C", 0.1643, 0.1664, 0.014], ["C", 0.3341, 0.4991, 0.0148], ["C", 0.4988, 0.8314, 0.0139], ["C", 0.4962, 0.3292, 0.0125], ["C", 0.6638, 0.6645, 0.0128], ["C", 0.8327, 0.002, 0.0134], ["C", 0.6653, 0.1639, 0.0114], ["C", 0.8299, 0.5003, 0.0135], ["C", 0.9957, 0.8309, 0.014], ["C", 0.0017, 0.3375, 0.0141], ["Si", 0.1664, 0.6672, 0.0546], ["Si", 0.3332, 0.0006, 0.0542], ["Si", 0.1665, 0.1665, 0.0546], ["Si", 0.3341, 0.5, 0.0549], ["Si", 0.5002, 0.8334, 0.0544], ["Si", 0.4991, 0.3322, 0.0537], ["Si", 0.6661, 0.6661, 0.0539], ["Si", 0.833, 0.0007, 0.0541], ["Si", 0.6663, 0.1658, 0.0532], ["Si", 0.8324, 0.5002, 0.0543], ["Si", 0.9989, 0.8325, 0.0546], ["Si", 0.0, 0.3339, 0.0547], ["C", 0.1667, 0.5, 0.068], ["C", 0.3333, 0.8333, 0.068], ["C", 0.1667, 1.0, 0.068], ["C", 0.3333, 0.3333, 0.068], ["C", 0.5, 0.6667, 0.068], ["C", 0.5, 0.1667, 0.068], ["C", 0.6667, 0.5, 0.068], ["C", 0.8333, 0.8333, 0.068], ["C", 0.6667, 1.0, 0.068], ["C", 0.8333, 0.3333, 0.068], ["C", 0.0, 0.6667, 0.068], ["C", 0.0, 0.1667, 0.068], ["Si", 0.1667, 0.5, 0.1091], ["Si", 0.3333, 0.8333, 0.1091], ["Si", 0.1667, 1.0, 0.1091], ["Si", 0.3333, 0.3333, 0.1091], ["Si", 0.5, 0.6667, 0.1091], ["Si", 0.5, 0.1667, 0.1091], ["Si", 0.6667, 0.5, 0.1091], ["Si", 0.8333, 0.8333, 0.1091], ["Si", 0.6667, 1.0, 0.1091], ["Si", 0.8333, 0.3333, 0.1091], ["Si", 0.0, 0.6667, 0.1091], ["Si", 0.0, 0.1667, 0.1091], ["C", 0.1667, 0.6667, 0.1227], ["C", 0.3333, 0.0, 0.1227], ["C", 0.1667, 0.1667, 0.1227], ["C", 0.3333, 0.5, 0.1227], ["C", 0.5, 0.8333, 0.1227], ["C", 0.5, 0.3333, 0.1227], ["C", 0.6667, 0.6667, 0.1227], ["C", 0.8333, 0.0, 0.1227], ["C", 0.6667, 0.1667, 0.1227], ["C", 0.8333, 0.5, 0.1227], ["C", 0.0, 0.8333, 0.1227], ["C", 0.0, 0.3333, 0.1227], ["Si", 0.1667, 0.6667, 0.1636], ["Si", 0.3333, 0.0, 0.1636], ["Si", 0.1667, 0.1667, 0.1636], ["Si", 0.3333, 0.5, 0.1636], ["Si", 0.5, 0.8333, 0.1636], ["Si", 0.5, 0.3333, 0.1636], ["Si", 0.6667, 0.6667, 0.1636], ["Si", 0.8333, 0.0, 0.1636], ["Si", 0.6667, 0.1667, 0.1636], ["Si", 0.8333, 0.5, 0.1636], ["Si", 0.0, 0.8333, 0.1636], ["Si", 0.0, 0.3333, 0.1636], ["C", 1.0, 0.5, 0.1771], ["C", 0.1667, 0.8333, 0.1771], ["C", 0.0, 0.0, 0.1771], ["C", 0.1667, 0.3333, 0.1771], ["C", 0.3333, 0.6667, 0.1771], ["C", 0.3333, 0.1667, 0.1771], ["C", 0.5, 0.5, 0.1771], ["C", 0.6667, 0.8333, 0.1771], ["C", 0.5, 1.0, 0.1771], ["C", 0.6667, 0.3333, 0.1771], ["C", 0.8333, 0.6667, 0.1771], ["C", 0.8333, 0.1667, 0.1771], ["Si", 1.0, 0.5, 0.2181], ["Si", 0.1667, 0.8333, 0.2181], ["Si", 0.0, 0.0, 0.2181], ["Si", 0.1667, 0.3333, 0.2181], ["Si", 0.3333, 0.6667, 0.2181], ["Si", 0.3333, 0.1667, 0.2181], ["Si", 0.5, 0.5, 0.2181], ["Si", 0.6667, 0.8333, 0.2181], ["Si", 0.5, 1.0, 0.2181], ["Si", 0.6667, 0.3333, 0.2181], ["Si", 0.8333, 0.6667, 0.2181], ["Si", 0.8333, 0.1667, 0.2181], ["C", 0.1667, 0.6667, 0.2318], ["C", 0.3333, 0.0, 0.2318], ["C", 0.1667, 0.1667, 0.2318], ["C", 0.3333, 0.5, 0.2318], ["C", 0.5, 0.8333, 0.2318], ["C", 0.5, 0.3333, 0.2318], ["C", 0.6667, 0.6667, 0.2318], ["C", 0.8333, 0.0, 0.2318], ["C", 0.6667, 0.1667, 0.2318], ["C", 0.8333, 0.5, 0.2318], ["C", 0.0, 0.8333, 0.2318], ["C", 0.0, 0.3333, 0.2318], ["H", 0.1667, 0.6667, 0.2549], ["H", 0.3333, 0.0, 0.2549], ["H", 0.1667, 0.1667, 0.2549], ["H", 0.3333, 0.5, 0.2549], ["H", 0.5, 0.8333, 0.2549], ["H", 0.5, 0.3333, 0.2549], ["H", 0.6667, 0.6667, 0.2549], ["H", 0.8333, 0.0, 0.2549], ["H", 0.6667, 0.1667, 0.2549], ["H", 0.8333, 0.5, 0.2549], ["H", 0.0, 0.8333, 0.2549], ["H", 0.0, 0.3333, 0.2549], ["O", 0.9302, 0.6442, 0.9057], ["Sn", 0.3411, 0.3566, 0.9352], ["O", 0.8166, 0.3544, 0.6804], ["Sn", 0.894, 0.0826, 0.7772], ["Sn", 0.0727, 0.6172, 0.8776], ["Al", 0.9311, 0.2823, 0.8408], ["Al", 0.4487, 0.487, 0.7407], ["O", 0.7472, 0.6141, 0.8106], ["O", 0.6211, 0.3193, 0.7981], ["O", 0.9895, 0.5195, 0.6297], ["Sn", 0.1901, 0.2109, 0.8137], ["O", 0.8245, 0.6106, 0.7465], ["O", 0.0337, 0.9587, 0.9146], ["O", 0.324, 0.6319, 0.866], ["O", 0.8661, 0.3367, 0.9145], ["Sn", 0.265, 0.945, 0.8222], ["Al", 0.6619, 0.7003, 0.6551], ["Sn", 0.7598, 0.6205, 0.8768], ["O", 0.614, 0.4183, 0.8517], ["O", 0.2985, 0.153, 0.9629], ["O", 0.2086, 0.0566, 0.6795], ["O", 0.4021, 0.0918, 0.8562], ["O", 0.013, 0.24, 0.8121], ["Sn", 0.1359, 0.1671, 0.6544], ["O", 0.5945, 0.6609, 0.7345], ["O", 0.4148, 0.7957, 0.7261], ["O", 0.4617, 0.8283, 0.9119], ["O", 0.8757, 0.1979, 0.9639], ["O", 0.655, 0.0138, 0.6864], ["O", 0.7858, 0.9493, 0.8141], ["Sn", 0.3191, 0.9903, 0.6521], ["O", 0.9983, 0.0127, 0.6292], ["O", 0.4968, 0.6902, 0.6752], ["Al", 0.1842, 0.9949, 0.9388], ["Sn", 0.8133, 0.7096, 0.7117], ["O", 0.115, 0.1652, 0.7707], ["O", 0.1606, 0.8412, 0.9645], ["O", 0.7351, 0.9547, 0.746], ["O", 0.1752, 0.5306, 0.685], ["O", 0.4435, 0.9488, 0.8074], ["O", 0.673, 0.3441, 0.9637], ["Sn", 0.9768, 0.0402, 0.8804], ["Sn", 0.0356, 0.3716, 0.9395], ["O", 0.1653, 0.8403, 0.6285], ["Sn", 0.5442, 0.7909, 0.7558], ["O", 0.0034, 0.9884, 0.9658], ["O", 0.0579, 0.4327, 0.8608], ["O", 0.678, 0.3411, 0.63], ["Sn", 0.5323, 0.5576, 0.8135], ["Sn", 0.641, 0.0249, 0.8245], ["Al", 0.741, 0.2888, 0.7755], ["O", 0.6714, 0.8272, 0.629], ["O", 0.3264, 0.8448, 0.68], ["O", 0.625, 0.224, 0.7463], ["O", 0.6971, 0.5726, 0.6782], ["O", 0.3185, 0.6449, 0.9666], ["O", 0.6737, 0.8388, 0.9648], ["O", 0.011, 0.1941, 0.6849], ["O", 0.8894, 0.8378, 0.8614], ["Sn", 0.8137, 0.492, 0.9367], ["Sn", 0.846, 0.5272, 0.6574], ["O", 0.0711, 0.5415, 0.7369], ["O", 0.9861, 0.5012, 0.965], ["Sn", 0.1652, 0.7039, 0.7066], ["O", 0.1531, 0.5949, 0.9173], ["O", 0.1749, 0.3441, 0.6291], ["O", 0.2164, 0.8134, 0.8601], ["Sn", 0.3049, 0.786, 0.9416], ["O", 0.7423, 0.1341, 0.7878], ["Sn", 0.9021, 0.8272, 0.8172], ["Sn", 0.4107, 0.9438, 0.8828], ["Sn", 0.4746, 0.2502, 0.7653], ["Sn", 0.684, 0.1814, 0.6576], ["O", 0.3158, 0.6625, 0.6282], ["O", 0.3113, 0.1204, 0.7942], ["O", 0.5015, 0.0182, 0.6296], ["O", 0.8122, 0.663, 0.6295], ["O", 0.9305, 0.8972, 0.7763], ["O", 0.4156, 0.4994, 0.9009], ["Sn", 0.9939, 0.6321, 0.7674], ["Sn", 0.8327, 0.8732, 0.9382], ["O", 0.3058, 0.342, 0.6761], ["O", 0.8304, 0.6678, 0.9625], ["O", 0.9813, 0.6819, 0.6885], ["O", 0.7022, 0.7348, 0.9069], ["O", 0.8318, 0.0335, 0.9138], ["O", 0.502, 0.7115, 0.7948], ["Sn", 0.5214, 0.2704, 0.8829], ["O", 0.4514, 0.4274, 0.7774], ["O", 0.148, 0.2082, 0.8609], ["O", 0.4997, 0.5307, 0.6308], ["O", 0.1396, 0.8122, 0.7429], ["O", 0.1446, 0.3128, 0.9123], ["O", 0.3126, 0.1194, 0.7356], ["O", 0.966, 0.9378, 0.7207], ["O", 0.1795, 0.3463, 0.9659], ["Sn", 0.0876, 0.3727, 0.716], ["O", 0.491, 0.1516, 0.6754], ["O", 0.8627, 0.1406, 0.8669], ["O", 0.606, 0.6563, 0.8533], ["O", 0.7576, 0.2623, 0.8376], ["O", 0.8183, 0.1631, 0.6299], ["O", 0.3365, 0.4072, 0.8309], ["O", 0.4865, 0.4859, 0.9638], ["Al", 0.771, 0.1532, 0.8997], ["O", 0.8936, 0.5687, 0.8515], ["Sn", 0.8388, 0.0267, 0.7059], ["Sn", 0.3907, 0.2336, 0.6977], ["Al", 0.7541, 0.4336, 0.8248], ["O", 0.5664, 0.9154, 0.8619], ["O", 0.9236, 0.2059, 0.7367], ["Sn", 0.2418, 0.4209, 0.8721], ["O", 0.8915, 0.4506, 0.7913], ["O", 0.5129, 0.3812, 0.7253], ["O", 0.4634, 0.9631, 0.9643], ["O", 0.3512, 0.2141, 0.9087], ["O", 0.0733, 0.7738, 0.8021], ["O", 0.1037, 0.0011, 0.829], ["O", 0.5957, 0.1362, 0.8971], ["Al", 0.4893, 0.8407, 0.6899], ["Sn", 0.5192, 0.7159, 0.8853], ["O", 0.2725, 0.4305, 0.7336], ["Sn", 0.3254, 0.5258, 0.6556], ["Sn", 0.1151, 0.9891, 0.7514], ["O", 0.2779, 0.9272, 0.9164], ["O", 0.7751, 0.8373, 0.684], ["O", 0.6564, 0.4484, 0.9072], ["O", 0.3121, 0.1585, 0.6286]]}, "structure_after_r2scan": {"lattice_angstrom": [[9.228, 5.328, 0.0], [-9.228, 5.328, 0.0], [0.0, 0.0, 46.177]], "sites_fractional": [["Si", 0.9985, 0.5044, 0.5945], ["Si", 0.1652, 0.833, 0.5933], ["Si", 0.9981, 0.0014, 0.5938], ["Si", 0.1674, 0.3366, 0.5926], ["Si", 0.3305, 0.6673, 0.5934], ["Si", 0.3315, 0.1667, 0.5927], ["Si", 0.5016, 0.5059, 0.5943], ["Si", 0.6682, 0.8334, 0.5945], ["Si", 0.5021, 0.0017, 0.5928], ["Si", 0.6684, 0.335, 0.5939], ["Si", 0.8298, 0.6672, 0.5936], ["Si", 0.8317, 0.1659, 0.5944], ["C", 0.1653, 0.6677, 0.5797], ["C", 0.3338, 0.0009, 0.5799], ["C", 0.1658, 0.1684, 0.5798], ["C", 0.3339, 0.5017, 0.5799], ["C", 0.5003, 0.8342, 0.5807], ["C", 0.5001, 0.3357, 0.5815], ["C", 0.666, 0.6675, 0.5794], ["C", 0.8327, 0.0011, 0.5801], ["C", 0.667, 0.1684, 0.58], ["C", 0.832, 0.5017, 0.58], ["C", 0.9984, 0.8341, 0.5806], ["C", 0.9993, 0.3354, 0.5812], ["Si", 0.1661, 0.6666, 0.5391], ["Si", 0.3335, 0.9998, 0.5389], ["Si", 0.1662, 0.1668, 0.5389], ["Si", 0.3337, 0.5004, 0.539], ["Si", 0.5002, 0.8334, 0.5394], ["Si", 0.5003, 0.3342, 0.5395], ["Si", 0.6665, 0.6666, 0.539], ["Si", 0.8331, 1.0, 0.5393], ["Si", 0.6669, 0.1669, 0.5391], ["Si", 0.833, 0.5003, 0.5392], ["Si", 0.9992, 0.8331, 0.5393], ["Si", 0.9997, 0.3337, 0.5395], ["C", 0.1667, 0.5, 0.5254], ["C", 0.3333, 0.8333, 0.5254], ["C", 0.1667, 1.0, 0.5254], ["C", 0.3333, 0.3333, 0.5254], ["C", 0.5, 0.6667, 0.5254], ["C", 0.5, 0.1667, 0.5254], ["C", 0.6667, 0.5, 0.5254], ["C", 0.8333, 0.8333, 0.5254], ["C", 0.6667, 1.0, 0.5254], ["C", 0.8333, 0.3333, 0.5254], ["C", 0.0, 0.6667, 0.5254], ["C", 0.0, 0.1667, 0.5254], ["Si", 0.1667, 0.5, 0.4844], ["Si", 0.3333, 0.8333, 0.4844], ["Si", 0.1667, 1.0, 0.4844], ["Si", 0.3333, 0.3333, 0.4844], ["Si", 0.5, 0.6667, 0.4844], ["Si", 0.5, 0.1667, 0.4844], ["Si", 0.6667, 0.5, 0.4844], ["Si", 0.8333, 0.8333, 0.4844], ["Si", 0.6667, 1.0, 0.4844], ["Si", 0.8333, 0.3333, 0.4844], ["Si", 0.0, 0.6667, 0.4844], ["Si", 0.0, 0.1667, 0.4844], ["C", 0.1667, 0.6667, 0.4708], ["C", 0.3333, 0.0, 0.4708], ["C", 0.1667, 0.1667, 0.4708], ["C", 0.3333, 0.5, 0.4708], ["C", 0.5, 0.8333, 0.4708], ["C", 0.5, 0.3333, 0.4708], ["C", 0.6667, 0.6667, 0.4708], ["C", 0.8333, 0.0, 0.4708], ["C", 0.6667, 0.1667, 0.4708], ["C", 0.8333, 0.5, 0.4708], ["C", 0.0, 0.8333, 0.4708], ["C", 0.0, 0.3333, 0.4708], ["Si", 0.1667, 0.6667, 0.4299], ["Si", 0.3333, 0.0, 0.4299], ["Si", 0.1667, 0.1667, 0.4299], ["Si", 0.3333, 0.5, 0.4299], ["Si", 0.5, 0.8333, 0.4299], ["Si", 0.5, 0.3333, 0.4299], ["Si", 0.6667, 0.6667, 0.4299], ["Si", 0.8333, 0.0, 0.4299], ["Si", 0.6667, 0.1667, 0.4299], ["Si", 0.8333, 0.5, 0.4299], ["Si", 0.0, 0.8333, 0.4299], ["Si", 0.0, 0.3333, 0.4299], ["C", 1.0, 0.5, 0.4164], ["C", 0.1667, 0.8333, 0.4164], ["C", 0.0, 0.0, 0.4164], ["C", 0.1667, 0.3333, 0.4164], ["C", 0.3333, 0.6667, 0.4164], ["C", 0.3333, 0.1667, 0.4164], ["C", 0.5, 0.5, 0.4164], ["C", 0.6667, 0.8333, 0.4164], ["C", 0.5, 1.0, 0.4164], ["C", 0.6667, 0.3333, 0.4164], ["C", 0.8333, 0.6667, 0.4164], ["C", 0.8333, 0.1667, 0.4164], ["Si", 1.0, 0.5, 0.3754], ["Si", 0.1667, 0.8333, 0.3754], ["Si", 0.0, 0.0, 0.3754], ["Si", 0.1667, 0.3333, 0.3754], ["Si", 0.3333, 0.6667, 0.3754], ["Si", 0.3333, 0.1667, 0.3754], ["Si", 0.5, 0.5, 0.3754], ["Si", 0.6667, 0.8333, 0.3754], ["Si", 0.5, 1.0, 0.3754], ["Si", 0.6667, 0.3333, 0.3754], ["Si", 0.8333, 0.6667, 0.3754], ["Si", 0.8333, 0.1667, 0.3754], ["C", 0.1667, 0.6667, 0.3617], ["C", 0.3333, 0.0, 0.3617], ["C", 0.1667, 0.1667, 0.3617], ["C", 0.3333, 0.5, 0.3617], ["C", 0.5, 0.8333, 0.3617], ["C", 0.5, 0.3333, 0.3617], ["C", 0.6667, 0.6667, 0.3617], ["C", 0.8333, 0.0, 0.3617], ["C", 0.6667, 0.1667, 0.3617], ["C", 0.8333, 0.5, 0.3617], ["C", 0.0, 0.8333, 0.3617], ["C", 0.0, 0.3333, 0.3617], ["H", 0.1667, 0.6667, 0.3385], ["H", 0.3333, 0.0, 0.3385], ["H", 0.1667, 0.1667, 0.3385], ["H", 0.3333, 0.5, 0.3385], ["H", 0.5, 0.8333, 0.3385], ["H", 0.5, 0.3333, 0.3385], ["H", 0.6667, 0.6667, 0.3385], ["H", 0.8333, 0.0, 0.3385], ["H", 0.6667, 0.1667, 0.3385], ["H", 0.8333, 0.5, 0.3385], ["H", 0.0, 0.8333, 0.3385], ["H", 0.0, 0.3333, 0.3385], ["Si", 0.9991, 0.5001, 0.001], ["Si", 0.1665, 0.8353, 0.9994], ["Si", 0.9982, 0.9983, 0.0011], ["Si", 0.1702, 0.3339, 0.0022], ["Si", 0.3335, 0.661, 0.0018], ["Si", 0.3287, 0.1619, 0.9996], ["Si", 0.4987, 0.4955, 0.9991], ["Si", 0.6675, 0.8323, 0.9994], ["Si", 0.4964, 0.9921, 0.9982], ["Si", 0.6661, 0.3299, 0.9989], ["Si", 0.8326, 0.6651, 0.9991], ["Si", 0.8406, 0.1697, 0.9979], ["C", 0.1665, 0.6676, 0.0131], ["C", 0.333, 0.9991, 0.0131], ["C", 0.1658, 0.165, 0.0141], ["C", 0.336, 0.4976, 0.0149], ["C", 0.5003, 0.83, 0.0136], ["C", 0.4982, 0.3286, 0.0125], ["C", 0.6661, 0.6636, 0.0126], ["C", 0.8329, 0.0005, 0.0134], ["C", 0.667, 0.1628, 0.0112], ["C", 0.8319, 0.4987, 0.0131], ["C", 0.9988, 0.8305, 0.0133], ["C", 0.0031, 0.3358, 0.0138], ["Si", 0.1664, 0.6673, 0.0544], ["Si", 0.3334, 0.0002, 0.0542], ["Si", 0.1666, 0.1662, 0.0548], ["Si", 0.3344, 0.4998, 0.0551], ["Si", 0.5006, 0.8331, 0.0543], ["Si", 0.4995, 0.332, 0.054], ["Si", 0.6664, 0.6659, 0.054], ["Si", 0.8328, 0.0004, 0.0542], ["Si", 0.6665, 0.1653, 0.0533], ["Si", 0.8328, 0.5, 0.0543], ["Si", 0.9996, 0.8323, 0.0544], ["Si", 0.0003, 0.3336, 0.0547], ["C", 0.1667, 0.5, 0.068], ["C", 0.3333, 0.8333, 0.068], ["C", 0.1667, 1.0, 0.068], ["C", 0.3333, 0.3333, 0.068], ["C", 0.5, 0.6667, 0.068], ["C", 0.5, 0.1667, 0.068], ["C", 0.6667, 0.5, 0.068], ["C", 0.8333, 0.8333, 0.068], ["C", 0.6667, 1.0, 0.068], ["C", 0.8333, 0.3333, 0.068], ["C", 0.0, 0.6667, 0.068], ["C", 0.0, 0.1667, 0.068], ["Si", 0.1667, 0.5, 0.1091], ["Si", 0.3333, 0.8333, 0.1091], ["Si", 0.1667, 1.0, 0.1091], ["Si", 0.3333, 0.3333, 0.1091], ["Si", 0.5, 0.6667, 0.1091], ["Si", 0.5, 0.1667, 0.1091], ["Si", 0.6667, 0.5, 0.1091], ["Si", 0.8333, 0.8333, 0.1091], ["Si", 0.6667, 1.0, 0.1091], ["Si", 0.8333, 0.3333, 0.1091], ["Si", 0.0, 0.6667, 0.1091], ["Si", 0.0, 0.1667, 0.1091], ["C", 0.1667, 0.6667, 0.1227], ["C", 0.3333, 0.0, 0.1227], ["C", 0.1667, 0.1667, 0.1227], ["C", 0.3333, 0.5, 0.1227], ["C", 0.5, 0.8333, 0.1227], ["C", 0.5, 0.3333, 0.1227], ["C", 0.6667, 0.6667, 0.1227], ["C", 0.8333, 0.0, 0.1227], ["C", 0.6667, 0.1667, 0.1227], ["C", 0.8333, 0.5, 0.1227], ["C", 0.0, 0.8333, 0.1227], ["C", 0.0, 0.3333, 0.1227], ["Si", 0.1667, 0.6667, 0.1636], ["Si", 0.3333, 0.0, 0.1636], ["Si", 0.1667, 0.1667, 0.1636], ["Si", 0.3333, 0.5, 0.1636], ["Si", 0.5, 0.8333, 0.1636], ["Si", 0.5, 0.3333, 0.1636], ["Si", 0.6667, 0.6667, 0.1636], ["Si", 0.8333, 0.0, 0.1636], ["Si", 0.6667, 0.1667, 0.1636], ["Si", 0.8333, 0.5, 0.1636], ["Si", 0.0, 0.8333, 0.1636], ["Si", 0.0, 0.3333, 0.1636], ["C", 1.0, 0.5, 0.1771], ["C", 0.1667, 0.8333, 0.1771], ["C", 0.0, 0.0, 0.1771], ["C", 0.1667, 0.3333, 0.1771], ["C", 0.3333, 0.6667, 0.1771], ["C", 0.3333, 0.1667, 0.1771], ["C", 0.5, 0.5, 0.1771], ["C", 0.6667, 0.8333, 0.1771], ["C", 0.5, 1.0, 0.1771], ["C", 0.6667, 0.3333, 0.1771], ["C", 0.8333, 0.6667, 0.1771], ["C", 0.8333, 0.1667, 0.1771], ["Si", 1.0, 0.5, 0.2181], ["Si", 0.1667, 0.8333, 0.2181], ["Si", 0.0, 0.0, 0.2181], ["Si", 0.1667, 0.3333, 0.2181], ["Si", 0.3333, 0.6667, 0.2181], ["Si", 0.3333, 0.1667, 0.2181], ["Si", 0.5, 0.5, 0.2181], ["Si", 0.6667, 0.8333, 0.2181], ["Si", 0.5, 1.0, 0.2181], ["Si", 0.6667, 0.3333, 0.2181], ["Si", 0.8333, 0.6667, 0.2181], ["Si", 0.8333, 0.1667, 0.2181], ["C", 0.1667, 0.6667, 0.2318], ["C", 0.3333, 0.0, 0.2318], ["C", 0.1667, 0.1667, 0.2318], ["C", 0.3333, 0.5, 0.2318], ["C", 0.5, 0.8333, 0.2318], ["C", 0.5, 0.3333, 0.2318], ["C", 0.6667, 0.6667, 0.2318], ["C", 0.8333, 0.0, 0.2318], ["C", 0.6667, 0.1667, 0.2318], ["C", 0.8333, 0.5, 0.2318], ["C", 0.0, 0.8333, 0.2318], ["C", 0.0, 0.3333, 0.2318], ["H", 0.1667, 0.6667, 0.2549], ["H", 0.3333, 0.0, 0.2549], ["H", 0.1667, 0.1667, 0.2549], ["H", 0.3333, 0.5, 0.2549], ["H", 0.5, 0.8333, 0.2549], ["H", 0.5, 0.3333, 0.2549], ["H", 0.6667, 0.6667, 0.2549], ["H", 0.8333, 0.0, 0.2549], ["H", 0.6667, 0.1667, 0.2549], ["H", 0.8333, 0.5, 0.2549], ["H", 0.0, 0.8333, 0.2549], ["H", 0.0, 0.3333, 0.2549], ["O", 0.9383, 0.63, 0.9057], ["Sn", 0.3446, 0.3414, 0.937], ["O", 0.8213, 0.3466, 0.6799], ["Sn", 0.9096, 0.0682, 0.7768], ["Sn", 0.0794, 0.5993, 0.8783], ["Al", 0.9475, 0.2676, 0.841], ["Al", 0.4632, 0.4729, 0.7411], ["O", 0.7596, 0.5976, 0.8108], ["O", 0.6361, 0.3023, 0.7979], ["O", 0.9934, 0.516, 0.6295], ["Sn", 0.204, 0.1927, 0.814], ["O", 0.84, 0.5993, 0.7456], ["O", 0.052, 0.9513, 0.9151], ["O", 0.3464, 0.6133, 0.8653], ["O", 0.8779, 0.327, 0.9132], ["Sn", 0.2782, 0.9273, 0.8222], ["Al", 0.6703, 0.6927, 0.6534], ["Sn", 0.771, 0.603, 0.8769], ["O", 0.6239, 0.3946, 0.8519], ["O", 0.3054, 0.1533, 0.9631], ["O", 0.2151, 0.0485, 0.6795], ["O", 0.4103, 0.0723, 0.8566], ["O", 0.0274, 0.2226, 0.8122], ["Sn", 0.1472, 0.1621, 0.6533], ["O", 0.6092, 0.6462, 0.7348], ["O", 0.4336, 0.789, 0.7267], ["O", 0.4717, 0.8092, 0.9119], ["O", 0.8766, 0.1945, 0.9634], ["O", 0.666, 0.006, 0.6862], ["O", 0.8003, 0.933, 0.8135], ["Sn", 0.3253, 0.9818, 0.6518], ["O", 0.0016, 0.0093, 0.6292], ["O", 0.5048, 0.6822, 0.6751], ["Al", 0.2208, 0.0058, 0.9349], ["Sn", 0.8207, 0.6963, 0.7111], ["O", 0.1292, 0.1474, 0.7709], ["O", 0.1747, 0.8456, 0.9629], ["O", 0.7514, 0.941, 0.7457], ["O", 0.1849, 0.5187, 0.6849], ["O", 0.4583, 0.933, 0.8077], ["O", 0.6732, 0.3387, 0.9636], ["Sn", 0.9879, 0.0243, 0.8816], ["Sn", 0.0422, 0.3638, 0.9399], ["O", 0.1686, 0.8357, 0.6287], ["Sn", 0.5601, 0.7784, 0.7557], ["O", 0.0014, 0.9925, 0.966], ["O", 0.075, 0.4214, 0.8599], ["O", 0.6801, 0.3353, 0.63], ["Sn", 0.5448, 0.5407, 0.814], ["Sn", 0.6576, 0.0087, 0.8243], ["Al", 0.756, 0.2727, 0.7751], ["O", 0.6746, 0.823, 0.629], ["O", 0.3344, 0.8362, 0.6806], ["O", 0.6379, 0.2074, 0.7463], ["O", 0.7011, 0.5614, 0.6781], ["O", 0.321, 0.6384, 0.9667], ["O", 0.676, 0.8323, 0.9643], ["O", 0.0225, 0.185, 0.6851], ["O", 0.9034, 0.8231, 0.8614], ["Sn", 0.8204, 0.4855, 0.938], ["Sn", 0.8457, 0.5159, 0.6561], ["O", 0.0834, 0.5285, 0.736], ["O", 0.9904, 0.4971, 0.9642], ["Sn", 0.1676, 0.6877, 0.7048], ["O", 0.1655, 0.5834, 0.9167], ["O", 0.1816, 0.3402, 0.6292], ["O", 0.2303, 0.7895, 0.859], ["Sn", 0.3186, 0.7835, 0.9421], ["O", 0.7557, 0.1168, 0.7873], ["Sn", 0.9151, 0.8111, 0.8172], ["Sn", 0.4262, 0.9221, 0.8815], ["Sn", 0.4886, 0.2347, 0.7651], ["Sn", 0.6889, 0.1737, 0.6571], ["O", 0.3196, 0.6579, 0.6284], ["O", 0.3294, 0.1069, 0.795], ["O", 0.5058, 0.013, 0.6294], ["O", 0.8114, 0.6579, 0.6295], ["O", 0.9446, 0.8804, 0.7763], ["O", 0.4279, 0.4741, 0.9011], ["Sn", 0.0072, 0.6168, 0.7668], ["Sn", 0.841, 0.8598, 0.94], ["O", 0.3154, 0.3353, 0.6761], ["O", 0.8361, 0.666, 0.9621], ["O", 0.9864, 0.6701, 0.6876], ["O", 0.7169, 0.7202, 0.9073], ["O", 0.8401, 0.0157, 0.9136], ["O", 0.5176, 0.6949, 0.7944], ["Sn", 0.5283, 0.2501, 0.884], ["O", 0.4675, 0.4125, 0.7775], ["O", 0.1608, 0.1898, 0.8613], ["O", 0.5059, 0.526, 0.6304], ["O", 0.1519, 0.7977, 0.742], ["O", 0.1531, 0.3014, 0.9126], ["O", 0.3241, 0.1066, 0.7356], ["O", 0.9769, 0.9257, 0.7203], ["O", 0.184, 0.3422, 0.9661], ["Sn", 0.1028, 0.361, 0.716], ["O", 0.4972, 0.1418, 0.6756], ["O", 0.878, 0.1271, 0.8672], ["O", 0.6199, 0.6376, 0.8539], ["O", 0.7743, 0.2461, 0.8368], ["O", 0.823, 0.1589, 0.6296], ["O", 0.3494, 0.3888, 0.8309], ["O", 0.4912, 0.4836, 0.9637], ["Al", 0.7856, 0.141, 0.9004], ["O", 0.9042, 0.5516, 0.8515], ["Sn", 0.8499, 0.0161, 0.7052], ["Sn", 0.3961, 0.2232, 0.6975], ["Al", 0.7649, 0.4131, 0.8252], ["O", 0.5822, 0.8961, 0.8611], ["O", 0.9399, 0.195, 0.7372], ["Sn", 0.2533, 0.4029, 0.8728], ["O", 0.9053, 0.4355, 0.7904], ["O", 0.5246, 0.3656, 0.7254], ["O", 0.4723, 0.9638, 0.9637], ["O", 0.3558, 0.1905, 0.9108], ["O", 0.0885, 0.7565, 0.8016], ["O", 0.1179, 0.9831, 0.8286], ["O", 0.6083, 0.1182, 0.8961], ["Al", 0.4997, 0.833, 0.6901], ["Sn", 0.5326, 0.6941, 0.8869], ["O", 0.2865, 0.4182, 0.7343], ["Sn", 0.3354, 0.5204, 0.6544], ["Sn", 0.1259, 0.9719, 0.7504], ["O", 0.294, 0.9141, 0.9139], ["O", 0.7836, 0.8266, 0.6838], ["O", 0.6659, 0.4313, 0.907], ["O", 0.3165, 0.1522, 0.6287]]}, "definitions": "The barrier for holes is the channel's valence edge less the insulator's, and that for electrons is the insulator's conduction edge less the channel's. By our own rule, the glass's valence edge passes over one filled level for every 20 anions, which in oxides usually puts it 0.2 to 0.7 eV under the highest, and with nitrogen can put it further. Its conduction edge passes over up to as many empty levels that are spread over fewer than ten atoms.", "run_times": ["r²SCAN and HSE06 on the channel's crystal (8 atoms): 8 s on 16 vCPUs (Intel Xeon).", "melt, quench and vibrations of the glass with PET-MAD, 6 runs (116 atoms): 1,803 to 2,078 s each on 4 vCPUs (AMD EPYC).", "r²SCAN relaxation of the glass in the DFT code, 6 runs (116 atoms): 131 to 1,586 s each on 16 vCPUs (AMD EPYC, Intel Xeon).", "levels of the glass in the DFT code, once with HSE06 and twice with dielectric-dependent PBE0, 6 runs (116 atoms): 427 to 1,094 s each on 16 vCPUs (AMD EPYC, Intel Xeon).", "melt and quench of the insulator on the channel with PET-MAD, 10 runs (296 atoms): 557 to 1,936 s each on 16 vCPUs (AMD EPYC, Intel Xeon).", "r²SCAN relaxation of the stack in the DFT code, 10 runs (392 atoms): 195 to 640 s each on 16 vCPUs (AMD EPYC, Intel Xeon)."]}